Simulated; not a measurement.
{"formula": "Nb2O5", "space_group": "C2/c", "property": "a dopant's or impurity's charge states, levels and formation energy", "of": {"defect": "F on O's site", "site": ["O", "8f", 0.1099, 0.4453, 0.9734]}, "series": ["Guests on O's site in Nb2O5 (C2/c)", "F on O's site in different crystals"], "results": {"r²SCAN": {"method": {"name": "r²SCAN supercell at one k-point, searched from several starting structures in PBEsol, corrected for its size, and set against HSE06's band edges, with the energies of the states that are stable or nearly so from a larger supercell of 168 atoms", "program": "VASP 6.6.1 for the supercells and the alignment of the band edges, and our DFT code for the host's permittivities, gap in HSE06 and competing phases, with our own scripts for the search, the relaxations and the size correction", "known_error": "As it's run here, 16 levels of single donors were 0.12 eV from measured ones on average, or 39% of their mean depth. It gave no value for 4 more, which may be the harder ones. The tests of the method as it's run here weren't blind: the calculation, and our rules for which values count, were refined after results on those cases had been seen, though nothing was fitted to them. With earlier builds and no larger supercell, a blind test missed our pass mark on 20 donors, whose depths were 0.15 eV from measured ones on average (75% of the mean depth). Formation energies were checked only for 8 interstitial 3d metals in Si, and were 0.43 eV (16%) from measured ones on average, and mostly too low.", "formation_energies": "They are VASP's, all lowered by 0.06 eV, which is our DFT code's difference from it on single points at a charge of +1, each with its own elements. That is because VASP's PAW files here are lighter."}, "values": {"host_band_gap_in_HSE06_eV": 4.06, "stable_charges": [1, 0], "further_charges_may_be_stable": true, "transition_levels": [{"charges": "+1/0", "rests_on": "the carrier's orbital in the distorted cell without it, which avoids self-interaction", "above_valence_band_eV": 3.6, "below_conduction_band_eV": 0.46, "kind": "electron localised at the defect"}], "formation_energy_with_fermi_level_at_valence_band_top_eV": {"+1": -3.27, "0": 0.33}, "formation_energy_with_fermi_level_in_mid_gap_eV": -1.24, "growth_for_these_energies": {"favours_the_defect": "most", "chemical_potentials_from_elements_at_0_K_eV": {"F": -3.88, "O": -3.19}, "in_equilibrium_with": ["solid Nb₁₂O₂₉ from the Materials Project", "solid NbO₂F from our own calculations"]}, "unpaired_electrons": {"+1": 0, "0": 1}, "capture_of_a_carrier": {"charge_before": 0, "captures": "hole", "zero_phonon_line_eV": 3.6, "relaxation_energy_eV": 0.57, "mean_phonon_energy_meV": 86, "huang_rhys_factor": 6.6, "classical_barrier_to_nonradiative_capture_eV": 4.02, "emission_peak_if_radiative_eV": 3.03, "emission_width_at_300_K_eV": 0.54}}, "bader_charges": {"method": "Bader's partition of r²SCAN's density in our DFT code, on VASP's structures and spins, in units of e. They are usually much smaller than formal charges.", "by_the_cell's_charge": {"+1": {"guest": -0.73, "atom_that_it_replaces": -1.08, "nearest_neighbours": [{"element": "Nb", "count": 2, "mean_charge": 2.91, "in_the_perfect_crystal": 2.88}]}}}, "second_code": {"method": "Our DFT code repeated the stable states in r²SCAN as single points on VASP's structures and spins, with its own PAW files and its own energies of the elements. It then searched each for a lower electronic state, with the spin free and the atoms held. The structures, the band edges, any change in a larger supercell and any hydrogen-like estimate are taken from the first calculation, so those aren't checked. For a localised carrier only the closed shell at its structure was repeated, since its energy is taken from that.", "levels_above_valence_band": {"(+1/0)": {"VASP_eV": 3.6, "dft_eV": 3.66, "difference_as_percent_of_the_gap": 1.4}}, "formation_energy_from_the_elements_in_mid_gap": {"VASP_eV": -1.87, "dft_eV": -1.93, "difference_as_percent": -3.0}, "search_by_charge": {"+1": "It found no state more than 0.05 eV lower."}}}, "HSE06": {"method": {"name": "HSE06 supercell at one k-point, with the atoms relaxed from where r²SCAN left them after a search in PBEsol, and corrected for its size, with r²SCAN's changes of energy in a larger supercell of 168 atoms", "program": "Our DFT code, after the semilocal runs in VASP 6.6.1, with our own scripts for the search, the relaxations and the size correction", "known_error": "As it's run here, 19 levels of single donors were 0.10 eV from measured ones on average, or 32% of their mean depth. It gave no value for 1 more, which may be the harder ones. The tests of the method as it's run here weren't blind: the calculation, and our rules for which values count, were refined after results on those cases had been seen, though nothing was fitted to them. With an earlier build of VASP, no larger supercell and the atoms held, a blind test missed our pass mark on 20 donors, whose depths were 0.13 eV from measured ones on average (59% of the mean depth)."}, "values": {"host_band_gap_eV": 4.08, "stable_charges": [1, 0], "further_charges_may_be_stable": true, "transition_levels": [{"charges": "+1/0", "above_valence_band_eV": 3.78, "below_conduction_band_eV": 0.3}], "capture_of_a_carrier": {"charge_before": 0, "captures": "hole", "zero_phonon_line_eV": 3.78, "relaxation_energy_eV": 0.85, "mean_phonon_energy_meV": 89, "huang_rhys_factor": 9.6, "classical_barrier_to_nonradiative_capture_eV": 2.5, "emission_peak_if_radiative_eV": 2.93, "emission_width_at_300_K_eV": 0.67}}}, "DD-RSH-CAM": {"method": {"name": "DD-RSH-CAM supercell at one k-point, with the atoms relaxed from where r²SCAN left them after a search in PBEsol, and corrected for its size, with r²SCAN's changes of energy in a larger supercell of 168 atoms", "program": "Our DFT code, after the semilocal runs in VASP 6.6.1, with our own scripts for the search, the relaxations and the size correction", "known_error": "As it's run here, 20 levels of single donors were 0.15 eV from measured ones on average, or 50% of their mean depth, and mostly too deep. The tests of the method as it's run here weren't blind: the calculation, and our rules for which values count, were refined after results on those cases had been seen, though nothing was fitted to them. With an earlier build of VASP, no larger supercell and the atoms held, a blind test missed our pass mark on 17 donors, whose depths were 0.19 eV from measured ones on average (79% of the mean depth)."}, "values": {"host_band_gap_eV": 4.82, "stable_charges": [1, 0], "further_charges_may_be_stable": true, "transition_levels": [{"charges": "+1/0", "above_valence_band_eV": 4.22, "below_conduction_band_eV": 0.6}], "capture_of_a_carrier": {"charge_before": 0, "captures": "hole", "zero_phonon_line_eV": 4.22, "relaxation_energy_eV": 1.01, "mean_phonon_energy_meV": 91, "huang_rhys_factor": 11.1, "classical_barrier_to_nonradiative_capture_eV": 2.56, "emission_peak_if_radiative_eV": 3.21, "emission_width_at_300_K_eV": 0.73}}}}, "agreement": "The functionals r²SCAN, HSE06 and DD-RSH-CAM agree that this defect can turn positive (a donor level), and that it is stable at a charge of +1 and 0. A level counts here however deep it is, and needn't dope the crystal. Further charges may be stable in each. The one level that can be compared is (+1/0): r²SCAN, HSE06 and DD-RSH-CAM put it 89%, 93% and 88% of the way up their gaps, and differ by 5% of the gap. These results aren't independent: the hybrids start from r²SCAN's structures and spins, or from each other's, and try no other charge, and r²SCAN takes HSE06's band edges.", "formation_energy_from_the_elements_in_mid_gap": {"about": "The guest comes from its element at 0 K, and any atom that it replaces returns to its own, so no compound limits their chemical potentials. The Fermi level is in the middle of HSE06's gap, and each method has its own lowest charge there. The elements have r²SCAN's structures and magnetic orders in each method, but for weak moments and moves worth under 0.05 eV, and any change that r²SCAN found in a larger supercell is added in each. Unless it's noted otherwise, the r²SCAN and rev-vdW-DF2 values are VASP's, shifted by our DFT code's difference from it on single points in r²SCAN. The HSE06 value comes from the same code and supercells as its levels, with no dispersion forces. The rev-vdW-DF2 value comes from single points in VASP on r²SCAN's structures and spins, at each charge within 0.5 eV of the lowest in r²SCAN. HSE06's and rev-vdW-DF2's formation energies haven't been checked against measurements.", "r²SCAN": {"program": "VASP, shifted towards our DFT code", "charge": 1, "energy_eV": -1.93}, "HSE06": {"program": "our DFT code", "charge": 1, "energy_eV": -1.97, "by_charge_with_fermi_level_at_valence_band_top_eV": {"+1": -4.01, "0": -0.23}}, "rev-vdW-DF2": {"program": "VASP, shifted towards our DFT code", "charge": 1, "energy_eV": -1.67}, "agreement": {"on_the_sign": "they agree", "spread_eV": 0.3, "spread_as_percent_of_the_mean_size": 16}}, "explaining_quantities": {"about": "These are for the first supercell, and the charges that came out stable, except those whose energy is only an estimate. Each functional relaxes from the last one's structure, and stops once it's predicted to gain under 8 meV more (16 in r²SCAN, after its first step), so distances may be a few hundredths of an Å off its own minimum, or still the last one's. One k-point can split bonds that should be equal, by as much as 6% for a soft centre in a narrow gap, and so a splitting of that size doesn't show a real distortion. A guest's move off its site may be false too. Orbitals are Kohn–Sham ones at the supercell's one k-point, which misses the band edges, and count from that functional's own valence-band top with no correction for the cell's charge, so they aren't transition levels. The nearest atoms needn't all be bonded.", "host_band_edges_on_r²SCAN's_structure_with_the_mean_potentials_aligned": {"r²SCAN": {"valence_band_top_eV": 0.0, "conduction_band_bottom_eV": 3.01}, "HSE06": {"valence_band_top_eV": -0.7, "conduction_band_bottom_eV": 3.36}}, "host_static_permittivity_in_r²SCAN_principal_values": [17.1, 30.3, 58.0], "r²SCAN": {"moments_and_shares": "within VASP's atomic spheres", "nearest_atoms_of_the_replaced_atom_Å": {"Nb": [1.82, 2.07]}, "by_charge": {"+1": {"no_atom_moved_in_this_functional": true, "nearest_atoms_Å": {"Nb": [2.01, 2.19]}, "guest_off_its_site_Å": 0.07, "largest_move_of_a_host_atom_Å": 0.23, "the_cell's_moment_μB": 0, "highest_filled_orbital": {"eV": -0.13, "percent_on_the_guest": 0}, "lowest_empty_orbital": {"eV": 3.05, "percent_on_the_guest": 0}}, "0": {"nearest_atoms_Å": {"Nb": [2.06, 2.15]}, "guest_off_its_site_Å": 0.09, "largest_move_of_a_host_atom_Å": 0.24, "percent_of_the_trapped_carrier_on_the_guest": 2}}}, "HSE06": {"moments_and_shares": "Hirshfeld's and Voronoi's, in our DFT code", "nearest_atoms_of_the_replaced_atom_Å": {"Nb": [1.78, 2.07]}, "by_charge": {"+1": {"nearest_atoms_Å": {"Nb": [1.98, 2.2]}, "guest_off_its_site_Å": 0.07, "largest_move_of_a_host_atom_Å": 0.25, "the_cell's_moment_μB": 0, "highest_filled_orbital": {"eV": -0.15, "percent_on_the_guest": 0}, "lowest_empty_orbital": {"eV": 4.23, "percent_on_the_guest": 0}}, "0": {"nearest_atoms_Å": {"Nb": [2.05, 2.13]}, "guest_off_its_site_Å": 0.12, "largest_move_of_a_host_atom_Å": 0.22, "the_cell's_moment_μB": 1, "moment_on_the_guest_μB": 0.03, "highest_filled_orbital": {"eV": 3.11, "percent_on_the_guest": 5}, "lowest_empty_orbital": {"eV": 4.27, "percent_on_the_guest": 0}}}}, "DD-RSH-CAM": {"moments_and_shares": "Hirshfeld's and Voronoi's, in our DFT code", "nearest_atoms_of_the_replaced_atom_Å": {"Nb": [1.77, 2.06]}, "by_charge": {"+1": {"nearest_atoms_Å": {"Nb": [1.98, 2.18]}, "guest_off_its_site_Å": 0.05, "largest_move_of_a_host_atom_Å": 0.25, "the_cell's_moment_μB": 0, "highest_filled_orbital": {"eV": -0.16, "percent_on_the_guest": 0}, "lowest_empty_orbital": {"eV": 4.99, "percent_on_the_guest": 0}}, "0": {"nearest_atoms_Å": {"Nb": [2.04, 2.11]}, "guest_off_its_site_Å": 0.13, "largest_move_of_a_host_atom_Å": 0.21, "the_cell's_moment_μB": 1, "moment_on_the_guest_μB": 0.03, "highest_filled_orbital": {"eV": 3.07, "percent_on_the_guest": 5}, "lowest_empty_orbital": {"eV": 5.04, "percent_on_the_guest": 0}}}}}, "structure": {"host": {"relaxed_in": "r²SCAN", "relaxed_by": "our DFT code", "cell": {"a": 12.795, "b": 4.893, "c": 5.577, "beta": 104.55}, "sites": [["Nb", "8f", 0.1403, 0.2423, 0.2512], ["O", "4e", 0, 0.1056, 0.25], ["O", "8f", 0.1099, 0.4453, 0.9734], ["O", "8f", 0.2055, 0.07, 0.6279]], "starting_structure": "a measured one from the Crystallography Open Database"}, "defect_in_r²SCAN": {"supercell_vectors_Å": [[6.397, -7.339, 0.03], [-7.823, -2.446, 5.362], [-4.971, -7.339, -5.421]], "the_16_nearest_atoms_from_the_guest_by_charge_Å": {"+1": [["Nb", 0.04, -1.05, 1.72], ["Nb", 0.82, 1.65, -1.18], ["O", 2.52, 0.66, -0.49], ["O", 1.04, 2.38, 0.87], ["O", -1.0, 2.28, -1.15], ["O", -1.72, -1.64, 1.48], ["O", 1.05, -2.46, 0.87], ["O", -0.68, 0.63, 2.66], ["O", 0.76, 0.59, -2.67], ["O", 1.84, -0.03, 2.2], ["O", -2.8, 0.61, 0.35], ["O", -1.01, -2.56, -1.19], ["O", 1.79, -1.76, -1.83], ["O", -2.09, 0.06, -2.35], ["Nb", -2.8, 1.6, -1.18], ["Nb", 0.77, -3.3, -1.2]], "0": [["Nb", 0.08, -1.07, 1.76], ["Nb", 0.83, 1.63, -1.13], ["O", 2.55, 0.66, -0.44], ["O", -0.98, 2.29, -1.11], ["O", 1.07, 2.37, 0.92], ["O", 0.77, 0.59, -2.63], ["O", -0.64, 0.61, 2.72], ["O", 1.1, -2.47, 0.91], ["O", -1.75, -1.66, 1.57], ["O", -2.79, 0.61, 0.39], ["O", 1.9, -0.03, 2.26], ["O", -0.99, -2.56, -1.13], ["O", 1.81, -1.77, -1.78], ["O", -2.07, 0.05, -2.31], ["Nb", -2.77, 1.59, -1.15], ["Nb", 0.79, -3.3, -1.14]]}}}, "notes": {"on all the methods": ["Charges from +1 to −1 were calculated, in a supercell of 70 atoms whose images lie 9.7 Å apart. There, at one mean-value k-point, away from Γ, VASP relaxed 46 defect structures with PBEsol, and then, with r²SCAN, the best at each charge that the defect held. A relaxation stops, often at its first step in the second functional, once it is predicted to gain under 4 meV more in the first or 8 meV in the second (16 after its first step), and that gain is counted. One that runs out of steps may have up to 50 meV left. The size correction (after Kumagai and Oba) uses a static permittivity of 17 to 58 by axis. Of the structures in PBEsol, 16 began from random distortions on the reported site, at charges of +1 and 0, and two of these came to no usable end. Where PBEsol left other forms near the best there, the lowest few were relaxed in r²SCAN too. That stage found no clearly lower state that is counted. Each of three sites of O had its own search through the charges. The numbers here are for the site O2, on which the defect costs least in r²SCAN, to within 0.05 eV, at a charge of 0.", "At a charge of −1 the extra electrons spread widely from each of the search's usual starting structures that settled in PBEsol, whose conduction band lies too low. So four distorted starting structures were relaxed again at a k-point where that band lies 0.10 eV higher. None gave a settled structure with those electrons localised in the gap. A DX centre isn't ruled out.", "The levels on the other sites are only for information, and are from r²SCAN's energies in the first supercell, counted from HSE06's valence-band top. On O3 it costs 0.14 eV more in mid-gap, and has (+1/0) shallow, about 0.017 eV from the conduction-band bottom by a hydrogen-like model. On O1 it costs 0.20 eV more in mid-gap, and has (+1/0) at 3.76 eV.", "Only the nearest neighbours are listed, so longer bonds may be left out.", "An element's sites are numbered in the order in which the structure lists them.", "Every value leaves out spin–orbit coupling, which in r²SCAN hardly changes the host's gap.", "The host was relaxed with its symmetry kept. On a coarser k-mesh that both codes took, VASP's gap with the supercell's PAW files differs from our DFT code's in HSE06 by −0.085 eV (−2.1%), and in DD-RSH-CAM by −0.088 eV (−1.8%). The conduction-band bottom is set by our DFT code's gap, so depths below it from VASP's cells would change by as much against VASP's own.", "DD-RSH-CAM's share of exact exchange comes from the electronic permittivity in r²SCAN, and wasn't made self-consistent. Fitted to the screening in the random-phase approximation on r²SCAN's bands, its inverse range is 1.41 Å⁻¹.", "The search can still miss a lower structure. In 91 settled defects of a random sample, twelve further random starting structures at each charge that they held lowered the least energy at some Fermi level by over 0.1 eV in 11, in r²SCAN's first supercell. The median of those falls was 0.4 eV (17% of the gap), and the largest 1.9 eV. Counting unstable charges too, 27 of 424 states fell by over 0.1 eV. This record's values include no such further random structures.", "To scale any error here, 0.1 eV is 2.5% of this crystal's gap in HSE06. The tests and other runs of ours that the methods' notes cite mostly used earlier builds of the programs."], "on r²SCAN": ["Aligned by the mean electrostatic potential, HSE06's valence-band top lies 0.70 eV below r²SCAN's, and its conduction-band bottom 0.35 eV above r²SCAN's, whose gap is 3.01 eV with the supercell's settings. Unless it is said below, a deep level stays put while those edges move, so its depth changes by that edge's shift.", "With r²SCAN, VASP also relaxed the states that are stable or nearly so in a larger supercell, of 168 atoms whose images lie 12.8 Å apart, and corrected them likewise. That changed their energies by 0.00 eV at +1 and −0.04 eV at 0 with the electron trapped. The results include those changes, while the structures and the relaxation that follows a capture are the first cell's. Any other charge takes the change of the nearest one that was repeated without a trapped carrier. Counting from the valence-band top, the first cell alone gave (+1/0) at 3.64 eV.", "At the level (+1/0) the electron is localised on a single Nb (one with 1 F and 5 O neighbours). Its energy is taken from the orbital that it fills, in the distorted cell with that orbital empty, since r²SCAN would spread it out, and moves with the conduction-band bottom from r²SCAN to HSE06. It isn't known whether the defect can turn negative, since no starting structure put a second electron into the first one's distortion.", "At a charge of +1, it has 2 Nb at 2.01 to 2.19 Å, where O had 2 Nb at 1.80 to 2.07 Å. At a charge of 0 the defect has the localised electron. 56% of its orbital is on one Nb, with 19% in all on two more Nb nearby. The first Nb's 5 bonds to O, of 1.88 to 2.12 Å, lengthen by between 0.01 and 0.06 Å, and its bond to F, of 2.01 Å, lengthens by 0.05 Å.", "At a charge of 0 the defect can capture a hole from the valence-band top, which frees 3.60 eV. The atoms then move, by 1.1 amu^½ Å in mass-weighted distance, and give 0.57 eV to phonons, so the emission peaks at 3.03 eV. Of that relaxation, 0.28 eV is the correction for the cell's size, mostly for the ions' polarisation beyond it. The motion and its forces are only those within the cell. By the forces that set off that motion, the phonons' mean energy is 86 meV, and so the Huang–Rhys factor is 6.6. That makes the band 0.52 eV wide at half its height in the cold, and 0.54 eV at 300 K. The two states' parabolas cross 4.0 eV up, which is the classical barrier to capture without light. Any error in HSE06's gap passes into these energies. Stiff modes rule the phonons' mean energy, so the Huang–Rhys factor is a lower bound. The hole is taken from its band's edge, though by this method it first traps itself in this crystal, by 0.42 eV, which would lower the zero-phonon line by as much. In our tests of an earlier version of this method in GaN, emission peaks were 0.15 to 0.9 eV too low, or 4 to 26% of its gap.", "F₂ and O₂ are taken as no richer than at 1000 K and 1 bar, and all else is at 0 K. With the Fermi level less than 3.27 eV above the valence-band top its energy is below zero, so it would form until it had pushed the Fermi level back.", "In such a compound of Nb, HSE06's gap may be too wide as well as too narrow, and the levels' depths err with it. The edges' error also passes into the formation energies of charged states, and of those with a shallow or localised carrier.", "The chemical potentials rest on energies at 0 K in r²SCAN, by our DFT code, of the elements, the host and any competing phases, each relaxed within its symmetry and searched for lower magnetic states in small cells. Those phases were picked from lists of known and predicted crystals by earlier calculations and learned potentials' estimates, so one may have been missed. Unmeasured cells that seem to be only the host with a little of the guest weren't counted.", "The potentials depend on a compound of which our lists have no measured structure. If it isn't really so stable, the defect would usually cost less."], "on HSE06": ["Our DFT code then relaxed the perfect cell and three of the defect's structures in HSE06, on the same lattice. The perfect cell's atoms moved by up to 0.11 Å, which gained 1.05 eV, and the defect's structures were given the same moves beforehand. The valence-band top and the gap of 4.08 eV are HSE06's by our DFT code for the crystal's own cell, whose atoms were relaxed likewise, but on a k-mesh and with its symmetry kept. That widened the gap by 0.02 eV.", "At each structure's end our DFT code searched for a lower electronic state, with the net spin free. The atoms were held in that search, so it can miss a state that is lower only once they have moved. For the states that count it found none more than 0.03 eV lower.", "With r²SCAN, VASP also relaxed the states that are stable or nearly so in a larger supercell, of 168 atoms whose images lie 12.8 Å apart, and corrected them likewise. That changed their energies by 0.00 eV at +1 and −0.04 eV at 0. HSE06 wasn't run in that cell, and its energies at those charges are given the same changes. Any other charge takes the change of the nearest one that was repeated without a trapped carrier. Where its own electron is spread and not trapped, that state takes the change of the one without it.", "As the Fermi level rises through the gap, the defect's charge goes from +1 to 0. (+1/0) lies 3.78 eV above the valence-band top and 0.30 eV below the conduction-band bottom. No negative state was found to be stable in the gap (but no starting structure put a second electron into the first one's distortion).", "Counting from the valence-band top, the study from r²SCAN's energies, in HSE06's gap of 4.06 eV on r²SCAN's structure, has (+1/0) at 3.60 eV. That study's energy at a charge of 0 isn't plain r²SCAN's, whose self-interaction tends to spread a carrier. The trapped electron's energy is taken from its orbital, as calculated in the same structure without that carrier.", "At a charge of +1, it has 2 Nb at 1.98 to 2.20 Å, where O had 2 Nb at 1.76 to 2.07 Å. At a charge of 0, with one unpaired electron and 67% of the atoms' spin on one Nb, it has 2 Nb at 2.05 to 2.13 Å, where O had 2 Nb at 1.76 to 2.07 Å.", "The defect's own relaxation in HSE06 gained 0.03 eV at +1 and 0.03 eV at 0. With self-interaction taken out, the study in r²SCAN traps an electron 0.46 eV from the conduction-band bottom, at a charge of 0. Methods can differ by half an eV or more on such a carrier, even on one structure.", "At a charge of 0 the defect can capture a hole from the valence-band top, which frees 3.78 eV. The atoms then move, by 1.3 amu^½ Å in mass-weighted distance, and give 0.85 eV to phonons, so the emission peaks at 2.93 eV. Of that relaxation, 0.30 eV is the correction for the cell's size, mostly for the ions' polarisation beyond it. The motion and its forces are only those within the cell. By the forces that set off that motion, the phonons' mean energy is 89 meV, and so the Huang–Rhys factor is 9.6. That makes the band 0.65 eV wide at half its height in the cold, and 0.67 eV at 300 K. The two states' parabolas cross 2.5 eV up, which is the classical barrier to capture without light. Any error in HSE06's gap passes into these energies. Stiff modes rule the phonons' mean energy, so the Huang–Rhys factor is a lower bound. This hybrid's light, as it's calculated here, wasn't checked against measurement.", "In such a compound of Nb, HSE06's gap may be too wide as well as too narrow, and the levels' depths err with it."], "on DD-RSH-CAM": ["Our DFT code then relaxed the perfect cell and three of the defect's structures in DD-RSH-CAM, on the same lattice. The perfect cell's atoms moved by up to 0.15 Å, which gained 1.88 eV, and the defect's structures were given the same moves beforehand. The valence-band top and the gap of 4.82 eV are DD-RSH-CAM's by our DFT code for the crystal's own cell, whose atoms were relaxed likewise, but on a k-mesh and with its symmetry kept. That hardly changed the gap. DD-RSH-CAM's share of exact exchange falls from 100% at short range to 18% at long range, which is the inverse of the crystal's electronic permittivity, and is half way between at 0.3 Å. Where a band edge is made of d levels whose shell isn't full, DD-RSH-CAM's gap can be far too wide: by 1 to 3 eV in the monoxides from MnO to NiO (Liu et al., 2020, J. Phys.: Condens. Matter 32, 015502). In our tests it is 0.7 eV too wide in TiO₂, whose shell is empty, and in LiCoO₂, whose cobalt has no moment, it is 6.5 eV where HSE06 gives 4.2.", "At each structure's end our DFT code searched for a lower electronic state, with the net spin free. The atoms were held in that search, so it can miss a state that is lower only once they have moved. For the states that count it found none more than 0.03 eV lower.", "With r²SCAN, VASP also relaxed the states that are stable or nearly so in a larger supercell, of 168 atoms whose images lie 12.8 Å apart, and corrected them likewise. That changed their energies by 0.00 eV at +1 and −0.04 eV at 0. DD-RSH-CAM wasn't run in that cell, and its energies at those charges are given the same changes. Any other charge takes the change of the nearest one that was repeated without a trapped carrier. Where its own electron is spread and not trapped, that state takes the change of the one without it.", "As the Fermi level rises through the gap, the defect's charge goes from +1 to 0. (+1/0) lies 4.22 eV above the valence-band top and 0.60 eV below the conduction-band bottom. No negative state was found to be stable in the gap (but no starting structure put a second electron into the first one's distortion).", "Counting from the valence-band top, the study from r²SCAN's energies, in HSE06's gap of 4.1 eV, has (+1/0) at 3.60 eV. That puts (+1/0) 0.46 eV below HSE06's conduction-band bottom. That study's energy at a charge of 0 isn't plain r²SCAN's, whose self-interaction tends to spread a carrier. The trapped electron's energy is taken from its orbital, as calculated in the same structure without that carrier.", "At a charge of +1, it has 2 Nb at 1.98 to 2.18 Å, where O had 2 Nb at 1.75 to 2.07 Å. At a charge of 0, with one unpaired electron and 72% of the atoms' spin on one Nb, it has 2 Nb at 2.04 to 2.11 Å, where O had 2 Nb at 1.75 to 2.07 Å.", "The defect's own relaxation in DD-RSH-CAM gained 0.04 eV at +1 and 0.06 eV at 0. With self-interaction taken out, the study in r²SCAN traps an electron 0.46 eV from the conduction-band bottom, at a charge of 0. Methods can differ by half an eV or more on such a carrier, even on one structure.", "At a charge of 0 the defect can capture a hole from the valence-band top, which frees 4.22 eV. The atoms then move, by 1.4 amu^½ Å in mass-weighted distance, and give 1.01 eV to phonons, so the emission peaks at 3.21 eV. Of that relaxation, 0.30 eV is the correction for the cell's size, mostly for the ions' polarisation beyond it. The motion and its forces are only those within the cell. By the forces that set off that motion, the phonons' mean energy is 91 meV, and so the Huang–Rhys factor is 11. That makes the band 0.71 eV wide at half its height in the cold, and 0.73 eV at 300 K. The two states' parabolas cross 2.6 eV up, which is the classical barrier to capture without light. Any error in DD-RSH-CAM's gap passes into these energies. Stiff modes rule the phonons' mean energy, so the Huang–Rhys factor is a lower bound. This hybrid's light, as it's calculated here, wasn't checked against measurement."]}, "run_times": ["HSE06 single point, with a search for lower states, in our DFT code, 2 runs (70 atoms): 108 to 700 s each on 8 vCPUs (AMD EPYC, Intel Xeon).", "HSE06 relaxation, with a search for lower states, in our DFT code, 4 runs (70 atoms): 254 to 2,515 s each on 8 vCPUs (AMD EPYC, Intel Xeon).", "HSE06 band edges of the host in our DFT code (14 atoms): 23 s on 16 vCPUs (AMD EPYC).", "HSE06 relaxation of the host's own cell in our DFT code (14 atoms): 71 s on 8 vCPUs (AMD EPYC).", "HSE06 band edges of the host in our DFT code (14 atoms): 105 s on 8 vCPUs (Intel Xeon).", "DD-RSH-CAM single point, with a search for lower states, in our DFT code, 2 runs (70 atoms): 442 to 759 s each on 8 vCPUs (Intel Xeon).", "DD-RSH-CAM relaxation, with a search for lower states, in our DFT code, 4 runs (70 atoms): 1,022 to 5,566 s each on 8 vCPUs (Intel Xeon).", "DD-RSH-CAM band edges of the host in our DFT code (14 atoms): 26 s on 16 vCPUs (AMD EPYC).", "DD-RSH-CAM relaxation of the host's own cell in our DFT code (14 atoms): 243 s on 8 vCPUs (Intel Xeon).", "DD-RSH-CAM band edges of the host in our DFT code (14 atoms): 176 s on 8 vCPUs (Intel Xeon).", "HSE06 single point of a reference in our DFT code, 2 runs (2 atoms): 5 to 10 s each on 8 vCPUs (AMD EPYC).", "r²SCAN single point, with a search for lower states, in our DFT code, 3 runs (70 atoms): 61 to 111 s each on 8 vCPUs (AMD EPYC, Intel Xeon).", "r²SCAN single point of a reference in our DFT code, 2 runs (2 atoms): 5 to 12 s each on 8 vCPUs (AMD EPYC)."]}